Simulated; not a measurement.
{"formula": "La2Co2Ni15", "space_group": "R-3m", "property": "Bader charges", "method": {"name": "r²SCAN, with Bader's analysis of the density", "program": "our DFT code", "known_error": "In our tests on over 100 crystals, our DFT code's and VASP's mean charges of an element differed by 0.01 e in the median, and by about 0.3 e at most, in perchlorates, where our DFT code's match a calculation with all the electrons."}, "notes": ["Sites are numbered by element in the order of the structure's list, and are given only where an element's atoms differ by 0.05 e or more.", "A Bader charge is not an oxidation state: in a salt it's usually smaller, and in an alloy it also counts how the atoms share the space.", "Our own script averages the atoms' charges, and gives any maximum of the density on a bond between two like atoms of a non-metal or metalloid to those atoms.", "Electrons between the atoms, as in an electride, count as an atom's unless the density has a maximum there.", "The remaining notes are on the crystal's structure and ground state.", "r²SCAN puts the magnetic metals Cr, Fe and Co too low in energy beside many of their compounds, so one that has been made can seem unstable, most of all where that element is among its competing phases.", "r²SCAN can give a metal moments that are too large, or that the real one lacks, and can choose the wrong order."], "structure": {"cell": {"a": 8.343, "c": 12.109}, "sites": [["La", "6c", 0, 0, 0.3426], ["Co", "6c", 0, 0, 0.0947], ["Ni", "9d", 0.5, 0, 0.5], ["Ni", "18f", 0.287, 0, 0], ["Ni", "18h", 0.1636, 0.8364, 0.1762]], "relaxed_in": "r²SCAN", "starting_structure": "a calculated one from the Alexandria database"}, "values": {"mean_charges_e": {"La": 1.48, "Co": 0.18, "Ni": -0.22}, "charges_of_unlike_sites_e": {"Ni1": -0.21, "Ni2": -0.18, "Ni3": -0.27}, "mean_basin_volumes_Å3": {"La": 18.9, "Co": 11.3, "Ni": 12.2}}, "ground_state": {"method": "r²SCAN", "program": "our DFT code", "energy_above_hull_meV_per_atom": 39, "magnetic_order": "ferromagnetic"}, "run_times": {"this_property": ["Our DFT code, r²SCAN single point with Bader charges (19 atoms, 400 k-points, spin-polarised): 2.4 min on 16 vCPUs (Intel Xeon)."]}}